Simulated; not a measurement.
{"formula": "Sr6Sn2NSe", "space_group": "Fm-3m", "property": "optical response and colour of a metal", "method": {"name": "r²SCAN+rVV10", "program": "dft", "known_error": "In our tests on 21 metals, its reflectance near 633 nm missed the measured one by 4 percentage points in the median, but by 19 to 28 in copper, TiN and AuAl₂, and in an earlier test by 38 in VN."}, "notes": ["The spectrum is that of independent particles, without local fields or spin–orbit coupling. The free electrons' damping isn't calculated, but taken as 0.1 eV. The transitions between bands are smeared by 0.1 eV, and their lifetimes, which would smooth peaks and dips, are left out.", "A reflectance is a flat surface's at normal incidence, and the colour is that of its mirror reflection in daylight. They and ε are means over polarisations. The film is free-standing and has that mean ε, and the sunlight is AM1.5G. The sphere is far smaller than the wavelength, and a value for a range is a mean over photon energy. The dip is the lowest clear local minimum from 390 to 750 nm, and its place is only rough.", "The lowest plasmon is taken as the first energy at which ε₁ rises through zero with an ε₂ under 2, or under 5 if that zero is sharp. The strongest peak of energy loss can lie far higher."], "values": {"unscreened_plasma_energy_of_free_electrons_eV": 2.16, "lowest_plasmon_eV": 5.29, "interband_onset_eV": null, "reflectance_percent": {"450 nm": 35, "550 nm": 37, "633 nm": 32, "650 nm": 32}, "permittivity_at_633_nm": {"ε1": 12, "ε2": 5.0}, "dip_in_reflectance": {"wavelength_nm": 480, "reflectance_percent": 30}, "interband_ε2": {"0.5 eV": 10, "0.75 eV": 4.5, "1 eV": 2.1, "1.25 eV": 0.75, "1.5 eV": 0.82, "2 eV": 5.6, "3 eV": 16, "5 eV": 2.6}, "colour_CIELAB": {"L*": 66, "a*": -2, "b*": 0, "C*": 3}, "sunlight_absorbed_by_an_opaque_piece_percent": 69, "daylight_through_a_10_nm_film_percent": 42, "absorption_of_a_small_sphere_in_water_um2_per_um3": {"400 to 700 nm": 9.1, "700 to 1350 nm": 3.9}, "mean_interband_ε2_from_800_to_2500_nm": 2.9}, "structure": {"cell": {"a": 10.941}, "sites": [["Sr", "24e", 0.2328, 0, 0], ["Sn", "8c", 0.25, 0.25, 0.25], ["N", "4a", 0, 0, 0], ["Se", "4b", 0.5, 0.5, 0.5]], "relaxed_in": "r²SCAN+rVV10", "starting_structure": "a calculated one from the Alexandria database"}, "ground_state": {"method": "r²SCAN+rVV10", "program": "dft", "energy_above_hull_meV_per_atom": 91, "magnetic_order": "none"}, "notes_on_the_results": {"notes": ["The mean ε₁ first rises through zero at 0.95 eV, but with an ε₂ of 3.1 that is too damped to count as a plasmon. With such a loss a zero counts only if its width is under a fifth of its energy, and this one's width is 0.39 eV. The lowest zero that is sharp, or has little loss, is the plasmon at 5.29 eV.", "Up to 8 eV, the mean ε₂ of the transitions between bands has local peaks of 11 at 2.4 eV, 17 at 3.1 eV, 3.8 at 5.7 eV and 3.2 at 7.4 eV. It is already over 1 at 0.3 eV, the lowest energy that is looked at, so no onset is given. But it falls under 1 higher up. Counting only energies below 5 eV, it stays there longest from 1.20 eV, and that stretch ends at 1.53 eV. A clear window, in which it stays under 1 just above the plasmon, is looked for only where the plasmon lies under 5 eV.", "Between 0.5 and 5 eV, a small sphere of it in water absorbs with its most prominent peak at 4.74 eV, where its cross-section for each volume is 120 μm² per μm³ and ε is −1.6 + 3.1i. The sphere's plasmon needs ε₁ near −3.5 and a small ε₂."]}, "run_times": {"this_property": ["r²SCAN+rVV10 single point with independent-particle optics (10 atoms, 6×6×6 k-mesh, 173 bands, k·p interpolation between the k-points): 72 s on 4 vCPUs (Intel Xeon)."]}}